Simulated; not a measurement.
{"formula": "Fe6SiB2", "space_group": "Immm", "property": "relaxed structure and formation energy", "method": {"name": "r²SCAN", "program": "dft", "known_error": "On magnetic metals in our tests, it missed measured formation enthalpies by 0.08 eV per atom and volumes by 2% on average. Its competing phases and elements may have used one too. Put on one zero, their energies agreed within 0.13 meV per atom in nine of ten, but about one magnetic run in fifty ended in another state."}, "notes": ["A learned potential took the relaxation's first steps, and DFT finished it. No distortion of lower symmetry was looked for, except any that an order of spins or orbitals brings, so the crystal may be unstable against one.", "The hull is built from a list of measured and predicted phases of these elements, in the same method. Most of those were relaxed by a learned potential and then loosely by DFT, which in a few left the potential's cell as it was.", "In our tests the cohesive energies of 22 transition metals missed by 0.4 eV per atom on average, and a compound carries its elements' errors in proportion.", "The states at the Fermi level are averaged over about 0.1 eV.", "A label such as Fe1 counts that element's sites, in the structure's order.", "Our list of phases has no other structure of this formula, so none was compared.", "r²SCAN puts the magnetic metals Cr, Fe and Co too low in energy beside many of their compounds, so one that has been made can seem unstable, most of all where that element is among its competing phases. In our tests, the formation energies of CoSb, Co₂P, Zr₂Co, HfCo₂, FeGe, FeSi and Cr₃Si lay about 0.1 to 0.2 eV per atom above measured ones, but those of Pt's alloys with Cr or Fe (CrPt₃, FePt, FePt₃ and Fe₃Pt) lay about as far below.", "r²SCAN can give a metal moments that are too large, or that the real one lacks, and can choose the wrong order."], "values": {"formation_energy_eV_per_atom": -0.182, "energy_above_hull_meV_per_atom": 73, "cohesive_energy_eV_per_atom": 5.19, "band_gap_eV": 0.0, "states_at_fermi_level_per_eV_per_atom": 0.62, "unenhanced_sommerfeld_coefficient_mJ_per_K2_per_mol_of_atoms": 1.45, "density_g_per_cm3": 7.11, "volume_Å3_per_atom": 9.98, "magnetic_order": "ferromagnetic", "kind_of_order_is_decided_in_this_method": true, "net_moment_μB_per_formula_unit": 13.57, "dimensions_of_bonding": 3, "is_polar": false, "nearest_neighbours_Å": {"B–B": 1.8, "Fe–B": 2.1, "Fe–Si": 2.35}, "neighbours": {"Fe1": "2 B at 2.18 and 2.27 Å, 2 Si at 2.43 and 2.46 Å and 9 Fe at 2.46 to 2.93 Å", "Fe2": "3 B (1 at 2.10 and 2 at 2.16 Å), 1 Si at 2.43 Å and 10 Fe at 2.46 to 2.87 Å", "Fe3": "3 B (2 at 2.14 and 1 at 2.22 Å), 2 Si at 2.35 and 2.53 Å and 10 Fe at 2.51 to 2.87 Å", "Si1": "8 Fe (4 at 2.35 and 4 at 2.43 Å) and 2 B at 2.47 Å", "Si2": "12 Fe (4 at 2.43, 4 at 2.46 and 4 at 2.53 Å) [icosahedron]", "B1": "1 B at 1.98 Å, 8 Fe (4 at 2.16, 2 at 2.18 and 2 at 2.22 Å) and 1 Si at 2.47 Å", "B2": "1 B at 1.80 Å and 8 Fe (2 at 2.10, 4 at 2.14 and 2 at 2.27 Å)"}, "shortest_distances_of_other_pairs_Å": {"Si–Si": 3.92}, "lowest_mixture_of_other_formulas": [{"formula": "Fe2B", "space_group": "I4/mcm", "share_of_atoms": 0.5, "formation_energy_eV_per_atom": -0.243, "structure_is_from": "the Materials Project"}, {"formula": "Fe6Si2B", "space_group": "P-62m", "share_of_atoms": 0.5, "formation_energy_eV_per_atom": -0.267, "structure_is_by_analogy": true}], "energy_above_that_mixture_meV_per_atom": 73}, "structure": {"cell": {"a": 6.641, "b": 6.911, "c": 7.832}, "sites": [["Fe", "8l", 0, 0.212, 0.2473], ["Fe", "8m", 0.3003, 0, 0.3233], ["Fe", "8n", 0.2893, 0.1949, 0], ["Si", "2a", 0, 0, 0], ["Si", "2c", 0.5, 0.5, 0], ["B", "4g", 0, 0.357, 0], ["B", "4j", 0.5, 0, 0.1146]], "relaxed_in": "r²SCAN", "before_relaxation": {"source": "a calculated one from the Alexandria database", "space_group": "Immm", "cell": {"a": 6.662, "b": 6.87, "c": 7.644}, "sites": [["Fe", "8l", 0, 0.2055, 0.2445], ["Fe", "8m", 0.2998, 0, 0.3237], ["Fe", "8n", 0.2915, 0.1909, 0], ["Si", "2a", 0, 0, 0], ["Si", "2c", 0.5, 0.5, 0], ["B", "4g", 0, 0.356, 0], ["B", "4j", 0.5, 0, 0.119]]}}, "notes_on_the_results": {"notes": ["The formation energy is relative to ferromagnetic bcc Fe, diamond Si and α-rhombohedral B.", "The relaxed crystal is itself among the listed phases, one from Alexandria."]}, "run_times": {"relaxation_and_ground_state": ["The learned potential PET-OMat, first guess at the structure, which DFT may not use (18 atoms): 10 s on 4 vCPUs (AMD EPYC).", "r²SCAN single point, 2 runs (18 atoms): 16 s (4×4×4 k-mesh, spin-polarised) and 16 s (256 k-points, light settings) on 4 vCPUs (AMD EPYC).", "r²SCAN single point, 28 runs (spin-polarised): from 10 s (18 atoms, 256 k-points, light settings) to 1.9 min (36 atoms, 250 k-points) on 16 vCPUs, summing to 11 min.", "r²SCAN relaxation, 4 runs (spin-polarised): from 25 s (18 atoms, 6×6×6 k-mesh, 9 steps) to 90 s (36 atoms, 120 k-points, 8 steps) on 16 vCPUs, summing to 3.4 min.", "r²SCAN single point (18 atoms, 6×6×6 k-mesh, spin-polarised, light settings): 32 s on 16 vCPUs (AMD EPYC).", "r²SCAN single point with band energies (18 atoms, 8×8×8 k-mesh, bands at 244 k-points, spin-polarised): 42 s on 16 vCPUs (AMD EPYC).", "Together these used 4.3 vCPU-hours."]}}